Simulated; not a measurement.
{"property": "capture of carriers at a defect's level", "host": "diamond", "formula": "C", "space_group": "Fd-3m", "defect": "B on a site of C next to S on a site of C", "symbol": "B_C–S_C", "level": "(+1/0)", "series": ["Capture at the levels of B_C–S_C in diamond", "Capture at the (+1/0) level of B_C in diamond, alone and with a neighbouring defect", "Capture at the (+1/0) level of S_C in diamond, alone and with a neighbouring defect"], "method": "Every value is calculated by DFT, and not measured, in our plane-wave PAW DFT code. Each is under its method's name: the screened hybrid HSE06; DD-r²SCAN, which is r²SCAN with a share of 1/ε∞ = 0.173 of unscreened exact exchange; the middle-range hybrid HISS; or plain r²SCAN, whose gap is too narrow. The cell has 216 sites, on r²SCAN's lattice, with a shifted 2×2×2 k-mesh and smooth cutoffs centred on 390 eV (HSE06, DD-r²SCAN, HISS and r²SCAN). Each charge's start came from a search of many sites, shapes and spins in r²SCAN and HSE06, on an earlier build. HSE06 relaxed those starts. To find two states that a downhill path joins, one charge's structure is then given the other charge and relaxed. Each method relaxed both states at those spins, and followed each along the line through the minima, with closed shells kept unpolarised. Lower electronic states were searched for at both minima's structures, and not at the other points. The points take a looser SCF tolerance than the default, which moved a test's energy by under 0.2 meV. Where the carrier leaves its orbital on the defect, the difference of the two curves is extended as a straight line. Levels have Kumagai and Oba's correction (Phys. Rev. B 89, 195205), and count from that method's own band edges. Cross-sections follow Alkauskas, Yan and Van de Walle (Phys. Rev. B 90, 075202), on each method's anharmonic curves. All take HSE06's electron–phonon coupling with the bands within 26 meV of the edge, uncorrected for the cell's charge, and a point charge's Sommerfeld factor at HSE06's harmonic mean mass. That analysis is by our own code. There is no spin–orbit coupling, dispersion term, vibrational entropy or narrowing of the gap by vibrations.", "lab_check": {"result": "This kind missed most of the marks that were set before it was compared with measurements. Only its levels passed. The figures are HSE06's, mostly for Si, Ge and GaN, and no gate oxide or silicon nitride was checked.", "levels": "Passed in HSE06 and DD-r²SCAN, and missed in the other two. 55 of 57 were found, and missed by 0.13 eV on average (10% of the gap), and by up to 0.67. DD-r²SCAN's missed by 0.13, HISS's by 0.18 and r²SCAN's by 0.28. Differences within a host missed by 0.14 eV, which is 90% of their mean size, though those over 0.2 eV had the right sign in 93% of pairs. The only three in oxides (Ga₂O₃ and ZnO) were all about 0.4 eV too shallow (34 to 71% of their depth). HSE06's gaps of GaN and AlN are 8% too narrow, and the other hybrids' 5 to 16% too wide. Oxides' gaps may be further off.", "relaxation_energies": "Missed. 20 were too large by 0.17 eV on average (53% of the measured mean), as an offset and not a factor, and the other hybrids' were larger still. In GaN about 0.07 eV of that comes from how the measured ones are defined. Changes within a host were good to 28%, and those over 0.1 eV had the right sign in 96% of pairs. Ten phonon energies were 37% too low, largely as they leave out the ions beyond the cell.", "light": "Missed. All 16 energies were too low, by 0.45 eV on average (17%; DD-r²SCAN's missed by 12% and HISS's by 11%) and by up to 1.3 in ZnO, though changes over 0.2 eV within a host all had the right sign. Ten widths in GaN were within 11% on average, but their order was unreliable.", "cross_sections": "Missed badly. 30 of 44 got a value. The 16 that release under three times their relaxation energy were off by a median factor of 10, and by up to 10⁵. The other 14 were off by a median factor of about 6,000, and by up to 10¹⁰ or more, nearly all too low, as were all 7 at attractive centres.", "barriers": "Missed. The cross-sections' own had a value for only 11, which missed by 0.02 eV on average, or as much as their size. Of the 16 classical barriers on the curves, 8 were under 0.1 eV, and the rest were 0.12 to 2.3 eV. So a high barrier or a small cross-section here doesn't show that the real capture is slow."}, "known_error": "A random sample, of 69 levels of 25 defects, was repeated in HSE06 in a cell about twice as large, at one k-point. In gaps over 2 eV the levels moved by 0.3% of the gap on average, the relaxation energies by 1.5% of their mean and the barriers by 5% of theirs. In narrower gaps those were 1.3%, 7% and 27%, the last mostly in a few cases. Cross-sections typically moved under twofold, but at worst by over 10⁵ (in Ge). By the later, fuller set of those repeats, about one in nine distances between the minima, and one in seven Huang–Rhys factors, moved by 10% or more. Searching 26 crossings in all coordinates changed their barriers by about 20% of their mean, and lowered 5 by over 0.1 eV. In a small cell, VASP's HSE06 repeated 172 sums of the two relaxation energies to 0.3% of their mean in the wider gaps, and to 0.5% in the narrower. In one more it ended in another electronic state, and was 55% higher. A barrier that rests on an extended curve is rough. Searching 61 defects again, with three times the random moves, found a lower state at 7 of their 183 stable charges (4%).", "definitions": "Q is the mass-weighted distance along the straight line from the higher charge's minimum (x = 0) to the lower's (x = 1). A charge's relaxation energy is its energy at the other's structure above its own minimum. Its phonon energy is from the cell's curvature along Q about that minimum, and its Huang–Rhys factor counts the phonons in its relaxation. A barrier on the curves is the least classical energy at which the two states meet, with the carrier at its band's edge. Tunnelling or a crossing off the line can make a real activation energy far lower, and a repulsive centre's field adds to it. Marcus's is (released − λ)²/4λ, for the mean relaxation energy λ, where the two are within twofold. A capture is inverted if it releases more than the final charge's relaxation energy. Light's energies are vertical ones, between the level and that band's edge. They're given where they lie in the gap and both charges keep the carrier on the defect, and don't show that it glows. A width is at half height, for a Gaussian. It takes one vibration along the line for all those in the cell, and so is narrower than they would give wherever soft and stiff ones both take part. A cross-section is for direct capture by many phonons alone, into one final structure, and is the coefficient over √(3kT/m), with the density-of-states mass. It leaves out capture through excited or hydrogen-like states, other vibrations, Auger capture and light, so a real one can be far larger. The carrier is taken to be in its band, though many oxides trap holes by themselves. A host's atom between the sites, with an empty site beside it, has sometimes just swung aside by about 1 Å, with its bonds whole. A small v is a vacancy.", "notes_with_values_in_HSE06_unless_they_name_another_method": ["Some of these results are doubtful; see the notes after them."], "band_gap_eV": {"HSE06": 5.29, "DD-r²SCAN": 5.59, "HISS": 6.02, "r²SCAN": 4.36}, "level_above_valence_band_eV": {"HSE06": 3.8, "DD-r²SCAN": 3.88, "HISS": 4.26, "r²SCAN": 3.17}, "distance_between_the_minima_u½Å": {"HSE06": 0.91, "DD-r²SCAN": 0.79, "HISS": 0.98, "r²SCAN": 0.7}, "longest_move_of_an_atom_Å": {"HSE06": 0.11, "DD-r²SCAN": 0.12, "HISS": 0.11, "r²SCAN": 0.11}, "states": [{"charge": 1, "net_spin_μB": 0, "structure_in_HSE06": "One B lies on a 4-fold site of C, with 3 C at 1.56 Å and 1 S at 1.73 Å. One S lies on a 4-fold site of C, with 3 C at 1.70 Å and 1 B at 1.73 Å. Those two atoms are 1.73 Å apart.", "relaxation_energy_eV": {"HSE06": 0.51, "DD-r²SCAN": 0.42, "HISS": 0.62, "r²SCAN": 0.35}, "phonon_energy_meV": {"HSE06": 73, "DD-r²SCAN": 78, "HISS": 74, "r²SCAN": 81}, "Huang_Rhys_factor": {"HSE06": 7.1, "DD-r²SCAN": 5.4, "HISS": 8.4, "r²SCAN": 4.4}}, {"charge": 0, "net_spin_μB": 1, "structure_in_HSE06": "One B lies on a 4-fold site of C, with 3 C at 1.55 to 1.56 Å and 1 S at 1.72 Å. One S lies on a 4-fold site of C, with 3 C at 1.70 to 1.76 Å and 1 B at 1.72 Å. Those two atoms are 1.72 Å apart.", "relaxation_energy_eV": {"HSE06": 0.32, "DD-r²SCAN": 0.33, "HISS": 0.38, "r²SCAN": 0.27}, "phonon_energy_meV": {"HSE06": 62, "DD-r²SCAN": 67, "HISS": 64, "r²SCAN": 68}, "Huang_Rhys_factor": {"HSE06": 5.2, "DD-r²SCAN": 4.9, "HISS": 5.9, "r²SCAN": 4.0}}], "electron_capture": {"reaction": "B_C–S_C(+1) + e⁻ → B_C–S_C(0)", "centre": "attractive", "energy_released_eV": {"HSE06": 1.5, "DD-r²SCAN": 1.7, "HISS": 1.76, "r²SCAN": 1.19}, "barrier_rests_on_an_extended_curve_in": "HSE06, DD-r²SCAN and r²SCAN", "barrier_on_the_curves_eV": {"HSE06": "1.3 to 2.0, by where the extension begins", "HISS": "not found, as too few points count"}, "Marcus's_barrier_eV": {"HSE06": 0.7, "DD-r²SCAN": 1.17, "HISS": 0.79, "r²SCAN": 0.61}, "emitted_light_eV": {"HSE06": 1.17, "DD-r²SCAN": 1.37, "HISS": 1.38, "r²SCAN": 0.92}, "its_width_at_0_K_eV": {"HSE06": 0.26, "DD-r²SCAN": 0.32, "HISS": 0.27}, "absorbed_light_that_frees_the_carrier_eV": {"HSE06": 2.01, "DD-r²SCAN": 2.13, "HISS": 2.39, "r²SCAN": 1.54}, "doubts_on_the_cross_section": "An attractive centre often captures much faster through its hydrogen-like states.", "direct_multiphonon_cross_section_at_300_K_cm²": {"DD-r²SCAN": 1.8e-21, "r²SCAN": 2.8e-17}, "in_HSE06": {"coupling_eV_per_u½Å": 0.14, "coupling_taken_at": "B_C–S_C(0)", "Sommerfeld_factor_at_300_K": 17.0}}, "hole_capture": {"reaction": "B_C–S_C(0) + h⁺ → B_C–S_C(+1)", "centre": "neutral", "energy_released_eV": {"HSE06": 3.8, "DD-r²SCAN": 3.88, "HISS": 4.26, "r²SCAN": 3.17}, "barrier_on_the_curves_eV": {"HSE06": "over 2.5", "DD-r²SCAN": "over 2.5", "HISS": "over 2.5", "r²SCAN": "over 2.5"}, "Marcus's_barrier_eV": {"HSE06": "over 2.5", "DD-r²SCAN": "over 2.5", "HISS": "over 2.5", "r²SCAN": "over 2.5"}, "emitted_light_eV": {"HSE06": 3.29, "DD-r²SCAN": 3.46, "HISS": 3.63, "r²SCAN": 2.81}, "its_width_at_0_K_eV": {"HSE06": 0.48, "DD-r²SCAN": 0.43, "HISS": 0.53, "r²SCAN": 0.4}, "absorbed_light_that_frees_the_carrier_eV": {"HSE06": 4.12, "DD-r²SCAN": 4.21, "HISS": 4.64, "r²SCAN": 3.44}, "doubts_on_the_cross_section": "In HSE06 the capture releases over three times its relaxation energy, where one vibration gives far too little, and other routes usually take over.", "direct_multiphonon_cross_section_at_300_K_cm²": {"HSE06": "under 1e-24", "DD-r²SCAN": "under 1e-24", "HISS": "under 1e-24", "r²SCAN": "under 1e-24"}, "in_HSE06": {"coupling_eV_per_u½Å": 0.028, "coupling_taken_at": "B_C–S_C(0)", "Sommerfeld_factor_at_300_K": 1.0}}, "agreement_between_methods": {"the_level_lies": {"in the gap's upper half": "HSE06, DD-r²SCAN, HISS and r²SCAN"}, "the_lower_barrier_on_the_curves_is": {"the electron's": "DD-r²SCAN and r²SCAN"}, "the_electron's_capture_is": {"inverted": "HSE06, DD-r²SCAN, HISS and r²SCAN"}, "the_hole's_capture_is": {"inverted": "HSE06, DD-r²SCAN, HISS and r²SCAN"}, "range_of_λ_among_the_hybrids_as_percent_of_its_mean": 29}, "atoms_in_HSE06": {"orbital_that_takes_the_carrier": "By Löwdin's projections at x = 0.5 and one k-point, which can make like atoms differ, it has 31% on S1 (mostly p), 14% on C6 (mostly p), 9% on C5 (mostly p) and 9% on C4 (mostly p), and 6% on the half of the atoms that is furthest from the defect.", "bonds_and_near_distances_that_change_most_Å_from_+1_to_0": ["C6–S1 1.698 → 1.760", "C4–C7 1.538 → 1.491", "C5–C8 1.538 → 1.491", "C6–C11 1.525 → 1.509", "C10–C12 1.549 → 1.564", "C9–C12 1.549 → 1.564"], "columns": "atom | place at x = 0, in Å from the defect's middle | move to x = 1, in Å | moments at x = 0 and 1, in μB", "nearest_atoms": ["B1 | 0.50 -0.50 0.50 | 0.00 0.00 -0.01 | 0.00 0.02", "S1 | -0.50 0.50 -0.50 | 0.04 -0.04 -0.09 | 0.00 0.34", "C1 | 1.32 -1.32 -0.54 | 0.01 -0.01 0.01 | 0.00 0.02", "C2 | -0.54 -1.32 1.32 | 0.00 0.00 -0.01 | 0.00 0.01", "C3 | 1.32 0.54 1.32 | 0.00 0.00 -0.01 | 0.00 0.01", "C4 | 0.46 1.49 -1.49 | 0.04 0.07 0.03 | 0.00 0.10", "C5 | -1.49 -0.46 -1.49 | -0.07 -0.04 0.03 | 0.00 0.10", "C6 | -1.49 1.49 0.46 | 0.01 -0.01 -0.04 | 0.00 0.05", "C7 | 1.30 2.32 -0.50 | 0.03 0.04 0.00 | 0.00 0.03", "C8 | -2.32 -1.30 -0.50 | -0.04 -0.03 0.00 | 0.00 0.03", "C9 | -2.32 0.51 -2.32 | -0.01 -0.02 0.01 | 0.00 0.01", "C10 | -0.51 2.32 -2.32 | 0.02 0.01 0.01 | 0.00 0.01", "C11 | -2.32 2.32 -0.51 | 0.00 0.00 0.00 | 0.00 0.01", "C12 | -1.40 1.40 -3.19 | 0.01 -0.01 0.02 | 0.00 0.01"]}, "curves_in_HSE06": {"columns": "x | Q in u½Å | the cell's energy in eV above its own minimum, of B_C–S_C(+1) | of B_C–S_C(0). Brackets mark a point that the curve leaves out, as one charge's electrons are changing their state there or before it, and a dash one that wasn't obtained.", "points": ["-2.21 | -2.01 | 2.600 | –", "-1.62 | -1.48 | 1.402 | –", "-1.07 | -0.97 | 0.602 | –", "-0.52 | -0.47 | 0.142 | (0.237)", "0.00 | 0.00 | 0.000 | 0.324", "0.25 | 0.23 | 0.032 | 0.189", "0.50 | 0.45 | 0.129 | 0.087", "0.75 | 0.68 | 0.289 | 0.023", "1.00 | 0.91 | 0.511 | 0.000", "1.63 | 1.48 | 1.332 | 0.160", "2.20 | 2.00 | 2.394 | 0.619", "2.77 | 2.52 | 3.728 | 1.411", "3.36 | 3.06 | 5.380 | 2.605"]}, "host_crystal": {"primitive_cell_Å": ["0.0000 1.7799 -1.7799", "-1.7799 -1.7799 0.0000", "0.0000 1.7799 1.7799"], "supercell_matrix": [[-3, 0, 3], [-3, 0, -3], [-3, -6, -3]], "nearest_image_Å": 10.7, "means_over_directions_in_r²SCAN": {"optical_permittivity": 5.78, "static_permittivity": 5.78}, "masses_of_one_band_and_valley_in_HSE06": {"electron": {"density_of_states": 0.48, "harmonic_mean": 0.37}, "hole": {"density_of_states": 0.61, "harmonic_mean": 0.33}}}, "notes_on_the_results": {"notes_with_values_in_HSE06_unless_they_name_another_method": ["In r²SCAN the carrier changes its orbital on the defect between the minima. The curves keep to one orbital, so barriers beyond that change are less sure."]}, "run_times": ["HSE06 relaxation and search for lower electronic states in our DFT code, 3 runs (216 atoms): 20 to 39 s each on one H100.", "HSE06 in our DFT code: both charges' relaxations, the points of both curves, and the searches for lower electronic states (216 atoms): 255 s on one H100.", "HSE06 relaxation of the perfect supercell, and band edges in the primitive cell, in our DFT code (216 atoms): 9 s on one H200.", "HSE06 electron–phonon couplings with the band edges in our DFT code (216 atoms): 123 s on one H100.", "DD-r²SCAN in our DFT code: both charges' relaxations, the points of both curves, and the searches for lower electronic states (216 atoms): 215 s on one H100.", "DD-r²SCAN relaxation of the perfect supercell, and band edges in the primitive cell, in our DFT code (216 atoms): 15 s on one H200.", "HISS in our DFT code: both charges' relaxations, the points of both curves, and the searches for lower electronic states (216 atoms): 258 s on one H100.", "HISS relaxation of the perfect supercell, and band edges in the primitive cell, in our DFT code (216 atoms): 27 s on one H200.", "r²SCAN in our DFT code: both charges' relaxations, the points of both curves, and the searches for lower electronic states (216 atoms): 1,128 s on 32 vCPUs (Intel Xeon 6975P-C).", "r²SCAN relaxation of the perfect supercell, and band edges in the primitive cell, in our DFT code (216 atoms): 27 s on 32 vCPUs (Intel Xeon)."]}